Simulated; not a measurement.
{"formula": "HfZrZn2Al", "space_group": "Amm2", "property": "orbital make-up of the electronic states", "method": {"name": "r²SCAN, with Löwdin's projections of the states", "program": "our DFT code", "known_error": "In our tests on 61 crystals, our DFT code and VASP agreed within 0.05 eV on a centre and 1 point on a share nine times in ten, but another choice of orbitals often changes a share by 10 to 60% of itself, and typically moves a centre by 0.1 eV, or by 0.3 for an early metal's d and 0.7 for a metal's p."}, "notes": ["Our DFT code projects the states on free atoms' orbitals, made orthogonal by Löwdin's method, and our own script averages over energy, so counts and shares are approximate.", "A shell's centre is the mean energy of the middle 80% of its filled states, over all its element's atoms, and its marks are the means around their 10% and 90% points. Its count includes its share of the bonds, so a formally empty shell has one too.", "In our tests against measurement (in arXiv:1505.05245 and arXiv:2007.11150), r²SCAN put the d states of Zn and Cd 1.6 to 3.2 eV too high.", "Energies are from the Fermi level, and states are counted down to −17 eV. A shell may have gaps between its marks, so its centre is a mean and needn't be a level. Weight in a distant band can pull a mark far out, and the centre too.", "Densities of states are of both spins, and are converged to about 5%, except beside narrow peaks and in dips. Those at the Fermi level are averaged over about 0.1 eV, so beside a steep edge they take in its tail.", "The rest of the states lies in shells that aren't named, such as most elements' outer s, or in no orbital, as between the atoms. Most metals' empty p shells aren't projected on, so their neighbours' counts and shares take in part of that weight.", "These states are calculated without spin–orbit coupling, which would split Hf 5d."], "structure": {"cell": {"a": 3.122, "b": 4.243, "c": 13.227}, "sites": [["Hf", "2a", 0, 0, 0], ["Zr", "2a", 0, 0, 0.2336], ["Zn", "2b", 0.5, 0, 0.4185], ["Zn", "2b", 0.5, 0, 0.8179], ["Al", "2b", 0.5, 0, 0.6161]], "relaxed_in": "r²SCAN", "starting_structure": "a calculated one from the Open Quantum Materials Database"}, "values": {"filled_shells": {"Hf 5d": {"electrons_per_atom": 3.5, "centre_eV": -1.91, "lower_mark_eV": -5.6, "upper_mark_eV": -0.3}, "Zr 4d": {"electrons_per_atom": 3.4, "centre_eV": -1.71, "lower_mark_eV": -5.2, "upper_mark_eV": -0.3}, "Zn 3d": {"electrons_per_atom": 9.9, "centre_eV": -7.35, "lower_mark_eV": -7.8, "upper_mark_eV": -6.9}, "Al 3p": {"electrons_per_atom": 2.6, "centre_eV": -2.65, "lower_mark_eV": -6.2, "upper_mark_eV": -0.7}}, "states_at_the_fermi_level_per_eV_per_atom": 0.41, "mean_states_per_eV_per_atom_in_ranges_from_the_fermi_level": {"−1.5 to 0 eV": 0.69, "−0.3 to 0 eV": 0.62, "0 to 0.3 eV": 0.32, "0 to 1.5 eV": 0.42}, "shares_at_the_fermi_level_percent": {"Zr 4d": 39, "Hf 5d": 36, "Al 3p": 8, "Zn 3d": 2, "the rest": 15}, "states_at_the_fermi_level_per_eV_per_atom_of_its_element": {"Hf 5d": 0.74, "Zr 4d": 0.81, "Zn 3d": 0.017, "Al 3p": 0.17}}, "ground_state": {"method": "r²SCAN", "program": "our DFT code", "energy_above_hull_meV_per_atom": 36, "magnetic_order": "none"}, "notes_on_the_results": {"notes": ["Within 1.5 eV of the Fermi level the density of states, per eV and atom and averaged over about 0.1 eV, is highest (0.96) at −0.60 eV. It stays above half of that from −1.43 to −0.03 eV. Within 1.5 eV of the Fermi level it is lowest (0.31) at +0.15 eV."]}, "run_times": {"this_property": ["Our DFT code, r²SCAN single point with density of states (5 atoms, 891 k-points, 5,376-point k-mesh for the density of states): 28 s on 16 vCPUs (AMD EPYC)."]}}